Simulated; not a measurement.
{"formula": "Ba6N3H2Cl", "space_group": "P-3m1", "property": "Bader charges", "method": {"name": "r²SCAN+rVV10, with Bader's analysis of the density", "program": "our DFT code", "known_error": "In our tests on over 100 crystals, our DFT code's and VASP's mean charges of an element differed by 0.01 e in the median, and by about 0.3 e at most, in perchlorates, where our DFT code's match a calculation with all the electrons."}, "notes": ["Sites are numbered by element in the order of the structure's list, and are given only where an element's atoms differ by 0.05 e or more.", "A Bader charge is not an oxidation state: in a salt it's usually smaller, and in an alloy it also counts how the atoms share the space.", "Our own script averages the atoms' charges, and gives any maximum of the density on a bond between two like atoms of a non-metal or metalloid to those atoms.", "The remaining notes are on the crystal's structure and ground state.", "The gap in r²SCAN+rVV10 is typically 20 to 30% too narrow, by our tests."], "values": {"mean_charges_e": {"Ba": 1.32, "N": -1.84, "H": -0.77, "Cl": -0.85}, "charges_of_unlike_sites_e": {"Ba1": 1.3, "Ba2": 1.3, "Ba3": 1.35}, "mean_basin_volumes_Å3": {"Ba": 28.3, "N": 20.5, "H": 16.7, "Cl": 32.5}}, "structure": {"cell": {"a": 4.016, "c": 21.277}, "sites": [["Ba", "2c", 0, 0, 0.2496], ["Ba", "2d", "1/3", "2/3", 0.0701], ["Ba", "2d", "1/3", "2/3", 0.6103], ["N", "1a", 0, 0, 0], ["N", "2d", "1/3", "2/3", 0.3202], ["H", "2d", "1/3", "2/3", 0.8401], ["Cl", "1b", 0, 0, 0.5]], "relaxed_in": "r²SCAN+rVV10", "starting_structure": "a calculated one, made by putting other elements into a structure from the Materials Project or the Crystallography Open Database and relaxing it with the learned potential PET-OMat"}, "ground_state": {"method": "r²SCAN+rVV10", "program": "our DFT code", "energy_above_hull_meV_per_atom": 14, "magnetic_order": "none"}, "run_times": {"this_property": ["Our DFT code, r²SCAN+rVV10 single point with Bader charges (12 atoms, 162 k-points): 31 s on 4 vCPUs (Intel Xeon)."]}}